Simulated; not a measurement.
{"formula": "Zr2V2C3", "space_group": "C2/m", "property": "plasma frequency and Fermi velocity", "method": {"name": "r²SCAN", "program": "The DFT code and BoltzTraP2 26.3.1", "known_error": "In our tests on 28 metals, its plasma frequencies missed the measured ones by 13% in the median and were mostly too high, most of all in the magnets Fe and FeSn, at 1.7 and 2.6 times the measured."}, "notes": ["BoltzTraP2 interpolated the bands from 1771 irreducible k-points. The sums over the Fermi surface are at 300 K, without spin–orbit coupling. The plasma frequency is Drude's, unscreened. All electrons are taken to have one mean free path λ, which isn't calculated. Correlations that make electrons heavier are left out."], "structure": {"cell": {"a": 10.892, "b": 3.213, "c": 5.299, "beta": 110.07}, "sites": [["Zr", "4i", 0.3818, 0, 0.6889], ["V", "4i", 0.1468, 0, 0.8562], ["C", "2a", 0, 0, 0], ["C", "4i", 0.2669, 0, 0.2441]], "relaxed_in": "r²SCAN", "starting_structure": "a calculated one from the Open Quantum Materials Database"}, "values": {"plasma_frequency_eV": 3.08, "rms_fermi_velocity_1e5_m_per_s": 3.14, "resistivity_times_mean_free_path_1e-16_ohm_m2": 17.7, "lowest_plasma_frequency_eV": 2.99, "highest_plasma_frequency_eV": 3.24, "resistivity_times_mean_free_path_along_best_axis_1e-16_ohm_m2": 17.2, "resistivity_times_mean_free_path_along_worst_axis_1e-16_ohm_m2": 18.5}, "ground_state": {"method": "r²SCAN", "program": "dft", "energy_above_hull_meV_per_atom": 82, "magnetic_order": "none"}, "notes_on_the_results": {"notes": ["The plasma frequency is 3.24 eV at 15° from the normal to the ab plane, 3.00 along b and 2.99 at 15° from a, with a root mean square of 3.08. On their own k-mesh, these sums have 0.46 states per eV and atom at the Fermi level.", "The resistivity times λ is 17.2 × 10⁻¹⁶ Ω m² at 29° from the normal to the ab plane, 17.3 along b and 18.5 at 8° from [10−1], with a harmonic mean of 17.7.", "The remaining notes are on the crystal's structure and ground state.", "Another structure of this formula, one from Alexandria in space group C2/m too but with its atoms arranged differently, lies 78 meV per atom below the crystal."]}, "run_times": {"this_property": ["r²SCAN single point with band energies, 5 runs (7 atoms, 560 k-points): from 8 s (bands at 262 k-points) to 15 s (bands at 1,771 k-points) on 16 vCPUs (AMD EPYC), summing to 52 s.", "BoltzTraP2, band interpolation and Boltzmann transport, 3 runs (7 atoms, 4 bands): from 4 s (262 irreducible k-points) to 18 s (1,771 irreducible k-points) on 4 vCPUs (AMD EPYC), summing to 28 s.", "Together these used 16 vCPU-minutes."]}}